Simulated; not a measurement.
{"formula": "C16H16N2O10Zn", "space_group": "P1", "property": "Seebeck coefficient against doping and temperature", "of": {"carriers": "electrons"}, "method": {"name": "Boltzmann equation at a constant relaxation time, on r²SCAN's bands with spin–orbit coupling and without rVV10", "program": "The DFT code and BoltzTraP2 26.3.1", "known_error": "In our only tests with gaps over 1 eV in r²SCAN, on three oxides and TiCoSb, whose gaps reach 2.2 eV, it fell short of all 14 measured coefficients, typically by a third. Our checks add no k-points between the lines that a note describes, so a value can occasionally be off by several times what they show, above all where many bands cross near an edge, as in a supercell."}, "notes": ["Each mass is that of one parabolic band with as many electrons and the same conductivity or Seebeck coefficient.", "The values without an axis are for grains of all orientations side by side. In so low a symmetry the axes are the conductivity's principal ones, which are found anew at each doping and temperature.", "While one sign of carrier conducts, the coefficient depends on how the relaxation time changes with energy, and not on its length. The second set of values has scattering in proportion to the density of states, which in doped crystals missed measurements by more, nearly always falling short, and sometimes had the wrong sign.", "The highest power factor is sought among the dopings of 10¹⁷ to 10²¹ per cm³ that give the coefficient the carriers' own sign, and leave the Fermi level within 0.5 eV of the gap.", "Doping only moves the Fermi level in the static crystal's bands, which is crude at 10²¹ per cm³. Phonon drag and polarons are left out, and whether the crystal can be so doped or so heated isn't calculated.", "The remaining notes are on the crystal's structure and ground state.", "The gap in r²SCAN+rVV10 is typically 20 to 30% too narrow, by our tests."], "values": {"net_doping_per_cm3": [1e+18, 1e+19, 1e+20, 1e+21], "seebeck_coefficient_microvolt_per_K": {"300 K": [-618, -420, -228, -65], "600 K": [-688, -490, -292, -95], "900 K": [-714, -515, -316, -111]}, "seebeck_coefficient_with_scattering_by_density_of_states_microvolt_per_K": {"300 K": [-558, -360, -168, -15], "600 K": [-641, -443, -246, -62], "900 K": [-682, -484, -285, -89]}, "seebeck_coefficient_by_axis_microvolt_per_K": {"best conducting": {"300 K": [-615, -417, -225, -67], "600 K": [-688, -490, -293, -102], "900 K": [-718, -520, -321, -121]}, "second": {"300 K": [-618, -420, -228, -68], "600 K": [-689, -491, -293, -92], "900 K": [-711, -513, -313, -104]}, "third": {"300 K": [-622, -425, -232, -59], "600 K": [-687, -488, -290, -87], "900 K": [-708, -510, -310, -101]}}, "conductivity_over_relaxation_time_1e18_per_ohm_m_s": {"300 K": [0.0085, 0.085, 0.81, 5.3], "600 K": [0.0054, 0.054, 0.52, 3.8], "900 K": [0.0037, 0.037, 0.36, 2.8]}, "conductivity_over_relaxation_time_by_axis_1e18_per_ohm_m_s": {"best conducting": {"300 K": [0.012, 0.12, 1.1, 7.2], "600 K": [0.0073, 0.072, 0.7, 5.2], "900 K": [0.0051, 0.051, 0.5, 3.9]}, "second": {"300 K": [0.0082, 0.082, 0.78, 5.3], "600 K": [0.0052, 0.052, 0.5, 3.7], "900 K": [0.0036, 0.036, 0.35, 2.7]}, "third": {"300 K": [0.0057, 0.057, 0.54, 3.5], "600 K": [0.0037, 0.037, 0.35, 2.5], "900 K": [0.0025, 0.025, 0.24, 1.8]}}, "fermi_level_above_the_conduction_band_bottom_eV": {"300 K": [-0.12, -0.06, 0.0, 0.1], "600 K": [-0.31, -0.19, -0.07, 0.07], "900 K": [-0.52, -0.34, -0.16, 0.04]}, "conductivity_mass_in_electron_masses": {"300 K": [3.3, 3.3, 3.5, 5.3], "600 K": [5.2, 5.3, 5.4, 7.5], "900 K": [7.6, 7.6, 7.8, 10]}, "seebeck_mass_in_electron_masses": {"300 K": [2.6, 2.6, 2.6, 2.2], "600 K": [2.3, 2.3, 2.2, 1.7], "900 K": [1.8, 1.8, 1.8, 1.4]}, "highest_power_factor_over_relaxation_time_1e10_W_per_m_K2_s": {"300 K": 4.7, "600 K": 5.7, "900 K": 5.1}, "doping_at_that_power_factor_per_cm3": {"300 K": 2e+20, "600 K": 3e+20, "900 K": 4e+20}, "seebeck_coefficient_at_that_power_factor_microvolt_per_K": {"300 K": -166, "600 K": -194, "900 K": -199}, "gap_of_these_bands_eV": 2.9}, "structure": {"cell": {"a": 6.741, "b": 7.72, "c": 8.328, "alpha": 104.23, "beta": 93.31, "gamma": 101.32}, "sites": [["N", "1a", -0.0074, -0.0026, -0.0053], ["N", "1a", 0.3099, 0.2942, 0.6611], ["H", "1a", 0.1369, 0.3373, 0.4666], ["H", "1a", 0.2247, 0.216, 0.1193], ["H", "1a", 0.3117, 0.9014, 0.7619], ["H", "1a", 0.2865, 0.5647, 0.7504], ["H", "1a", 0.4383, 1.0113, 0.1988], ["H", "1a", 0.4726, 0.2395, 0.8538], ["H", "1a", 0.5165, 0.5106, 0.8227], ["H", "1a", 0.6167, 0.9165, 0.5047], ["H", "1a", 0.6778, 0.0407, 0.3855], ["H", "1a", 0.7496, 0.0439, 0.8569], ["H", "1a", 0.7708, 0.7724, 0.869], ["H", "1a", 0.7503, 0.2465, 0.6227], ["H", "1a", 0.8795, 0.4412, 0.6358], ["H", "1a", 0.9679, 0.2241, 0.9039], ["H", "1a", 0.9605, 0.5505, 0.9451], ["H", "1a", 0.976, 0.0059, 0.357], ["Zn", "1a", 0.6516, 0.5299, 0.2674], ["C", "1a", 0.0234, 0.7298, 0.4905], ["C", "1a", 0.0247, 0.6961, -0.0135], ["C", "1a", 0.0838, 0.052, 0.4673], ["C", "1a", 0.1305, 0.929, 0.5522], ["C", "1a", 0.173, 0.2349, 0.5245], ["C", "1a", 0.1762, 0.068, 0.0852], ["C", "1a", 0.2161, 0.7645, 0.0766], ["C", "1a", 0.2698, 0.9945, 0.6945], ["C", "1a", 0.2918, 0.9532, 0.1259], ["C", "1a", 0.3362, 0.6326, 0.1186], ["C", "1a", 0.3598, 0.1783, 0.7462], ["C", "1a", 0.4053, 0.4893, 0.7158], ["C", "1a", 0.5116, 0.5645, 0.5817], ["C", "1a", 0.7878, 0.2244, 0.1073], ["C", "1a", 0.8726, 0.1227, 0.9536], ["C", "1a", 0.9161, 0.8155, 0.9454], ["O", "1a", 0.047, 0.6253, 0.578], ["O", "1a", 0.2516, 0.4687, 0.0867], ["O", "1a", 0.5055, 0.4528, 0.4405], ["O", "1a", 0.5201, 0.7029, 0.183], ["O", "1a", 0.5927, 0.7302, 0.6241], ["O", "1a", 0.616, 0.0363, 0.4866], ["O", "1a", 0.6866, 0.338, 0.0755], ["O", "1a", 0.8201, 0.1941, 0.2439], ["O", "1a", 0.8188, 0.3617, 0.7025], ["O", "1a", 0.916, 0.6907, 0.3506]], "relaxed_in": "r²SCAN+rVV10", "starting_structure": "a measured one from the Crystallography Open Database"}, "ground_state": {"method": "r²SCAN+rVV10", "program": "dft", "energy_above_hull_meV_per_atom": 187, "magnetic_order": "none"}, "notes_on_the_results": {"notes": ["The bands have a gap of 2.90 eV, against a gap of 2.90 eV without spin–orbit coupling.", "Within 0.3 eV of their bottom, the conduction bands have minima at the zone-boundary point k = (0.5, 0, 0) (one valley). Here k is in the reciprocal axes of the conventional cell. Valleys with a barrier of under 15 meV between them count as one. Where two bands cross, the interpolation can make the crossing look like a valley.", "The sums count the calculated bands' states within 1.2 eV of the band edges, with BoltzTraP2's limit on the Fermi function's argument (fd._FD_XMAX) set to 60. For the second set, our script finds the mean squared velocity at each energy in bins of 0.005 meV, on up to eight randomly shifted k-meshes.", "BoltzTraP2 interpolated the bands from 324 k-points that symmetry leaves distinct, and misses further points near the edges by about 1 meV. The crystal's lattice planes lie up to 8.0 Å apart, so each k-point near a band edge was put on a line of 16 across the zone, at right angles to those planes. As a check, the sums were repeated with lines of half as many, and with a Fourier series that is smoother from one line to the next, each time with other random shifts. That changes the given tables of Seebeck coefficients and conductivities by 1% or less, with a coefficient's size taken as at least 86 μV/K and at most 500."]}, "run_times": {"this_property": ["r²SCAN single point, 2 runs (45 atoms): 14 s (30 k-points) and 26 s (96 k-points) on 16 vCPUs (AMD EPYC).", "r²SCAN single point with band energies, 3 runs (45 atoms, 30 k-points): from 16 s (bands at 15 k-points) to 40 s (bands at 105 k-points) on 16 vCPUs (AMD EPYC), summing to 78 s.", "r²SCAN+SOC single point with band energies, 2 runs (45 atoms, 30 k-points): 43 s (bands at 50 k-points) and 69 s (bands at 54 k-points) on 16 vCPUs (AMD EPYC).", "r²SCAN+SOC single point with band energies, 2 runs (45 atoms, 30 k-points, bands at 127 k-points): 5.5 to 5.9 min each on 16 vCPUs (Intel Xeon).", "BoltzTraP2, band interpolation and Boltzmann transport, 3 runs (45 atoms, 32 bands): from 24 s (164 irreducible k-points) to 32 s (324 irreducible k-points) on 4 vCPUs (Intel Xeon), summing to 83 s.", "BoltzTraP2, band interpolation and search for valleys (45 atoms, 32 bands, 76 irreducible k-points): 2 s on 4 vCPUs (AMD EPYC).", "Together these used 4.2 vCPU-hours."]}}